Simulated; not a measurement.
{"formula": "Na5Pr4Ge4O16F", "space_group": "I-4", "property": "relaxed structure and formation energy", "method": {"name": "r²SCAN", "program": "our DFT code", "known_error": "On compounds of trivalent lanthanides with 4f in the core in our tests, it missed measured volumes by 1.5% and five formation enthalpies by 0.1 eV per atom on average. Its competing phases and elements may have used any of our builds. Put on one zero, their energies agreed within 0.13 meV per atom in nine of ten, but about one magnetic run in fifty ended in another state."}, "notes": ["A learned potential took the relaxation's first steps, and DFT finished it. No distortion of lower symmetry was looked for, except any that an order of spins or orbitals brings, so the crystal may be unstable against one.", "The hull is built from a list of measured and predicted phases of these elements, in the same method. Most of those were relaxed by a learned potential and then loosely by DFT, which in a few left the potential's cell as it was.", "A label such as Na1 counts that element's sites, in the structure's order.", "Our list of phases has no other structure of this formula, so none was compared.", "Pr is calculated as trivalent, with its 4f electrons held in the core, so their moment and levels are left out. Its PAW file is pslibrary's, regenerated with an added f projector that was set by agreement with VASP.", "Holding 4f in the core leaves false steps in formation energy from one lanthanide to the next. In our tests against measurement, and relative to La₂O₃, the sesquioxides in plain r²SCAN are bound too weakly by 0.4 eV for each Pr, 0.25 for Nd and 0.1 for Sm, and too strongly by up to 0.1 for Tb to Er and 0.2 for Tm. Gd's and Lu's, with 4f in the valence, are 0.15 and 0.2 too weak on that scale. The steps are smaller in alloys. The energy above the hull mostly cancels these steps. A frozen 4f shell overstates the lanthanides' contraction. In our r²SCAN tests against measured cells, insulators' volumes were typically 2% too large with Pr or Nd and 1 to 2% too small with Dy to Tm, against 0.5% too large with Y, La or Lu. Pr's filled 4f level can really lie above the anions' bands, and narrow the gap greatly. Pr₂O₃'s measured optical gap is 3.9 eV (quoted by Boust et al., arXiv:2110.00400), while in our test HSE06 gave 5.3 with Pr's 4f shell frozen.", "The gap in r²SCAN is usually too narrow, unless a real 4f level lies inside it."], "values": {"formation_energy_eV_per_atom": -2.607, "energy_above_hull_meV_per_atom": 3, "band_gap_eV": 4.55, "gap_is_direct": true, "least_direct_gap_eV": 4.55, "density_g_per_cm3": 4.92, "volume_Å3_per_atom": 14.0, "magnetic_order_without_4f_moments": "none", "dimensions_of_bonding": 3, "is_polar": false, "nearest_neighbours_Å": {"Ge–O": 1.75, "Pr–O": 2.36, "Na–O": 2.39, "Pr–F": 2.62}, "neighbours": {"Na1": "8 O (4 at 2.50 and 4 at 3.12 Å) and 2 F at 2.86 Å", "Na2": "6 O (5 at 2.39 to 2.64 and 1 at 3.11 Å) [1 more O at 3.27 Å]", "Pr": "7 O at 2.36 to 2.61 Å and 1 F at 2.62 Å", "Ge": "4 O (3 at 1.75 and 1 at 1.78 Å) [GeO₄ tetrahedron, angles 101 to 113°]", "O1 and O2": "1 Ge at 1.75 Å, 2 Pr at 2.36 to 2.50 Å and 2 Na (1 at 2.50 to 2.64 and 1 at 3.11 to 3.12 Å)", "O3": "1 Ge at 1.75 Å, 3 Na (1 at 2.39, 1 at 2.47 and 1 at 2.57 Å) and 1 Pr at 2.57 Å", "O4": "1 Ge at 1.78 Å, 1 Na at 2.46 Å and 2 Pr at 2.46 and 2.61 Å", "F": "4 Pr at 2.62 Å and 2 Na at 2.86 Å"}, "shortest_distances_of_other_pairs_Å": {"Pr–Ge": 3.1, "Na–Ge": 3.21, "Na–Na": 3.3, "Na–Pr": 3.57, "Pr–Pr": 3.72}, "lowest_mixture_of_other_formulas": [{"formula": "NaPrGeO4", "space_group": "Pnma", "share_of_atoms": 0.933, "formation_energy_eV_per_atom": -2.585, "structure_is_by_analogy": true}, {"formula": "NaF", "space_group": "Fm-3m", "share_of_atoms": 0.067, "formation_energy_eV_per_atom": -2.951, "structure_is_from": "the Materials Project"}], "energy_above_that_mixture_meV_per_atom": 3}, "structure": {"cell": {"a": 12.128, "c": 5.711}, "sites": [["Na", "2a", 0, 0, 0], ["Na", "8g", 0.0868, 0.3953, 0.4741], ["Pr", "8g", 0.116, 0.8177, 0.4743], ["Ge", "8g", 0.1018, 0.248, 0.9895], ["O", "8g", 0.0351, 0.2195, 0.7236], ["O", "8g", 0.0458, 0.1723, 0.2205], ["O", "8g", 0.1061, 0.3902, 0.0445], ["O", "8g", 0.2039, 0.7618, 0.0748], ["F", "2b", 0, 0, 0.5]], "relaxed_in": "r²SCAN", "before_relaxation": {"source": "a calculated one from the Materials Project", "space_group": "I-4", "cell": {"a": 12.256, "c": 5.753}, "sites": [["Na", "2a", 0, 0, 0], ["Na", "8g", 0.0876, 0.3958, 0.4814], ["Pr", "8g", 0.1155, 0.8175, 0.4762], ["Ge", "8g", 0.1025, 0.2474, 0.9898], ["O", "8g", 0.0346, 0.2116, 0.7286], ["O", "8g", 0.0465, 0.1776, 0.2295], ["O", "8g", 0.1066, 0.391, 0.03], ["O", "8g", 0.204, 0.7607, 0.0736], ["F", "2b", 0, 0, 0.5]]}}, "notes_on_the_results": {"notes": ["Through its 8 O and 2 F, Na1 shares faces with 8 Pr, edges with 4 Ge, and corners with 10 Na. Through its 6 O, Na2 shares faces with 2 Pr, edges with 3 Na, 1 Pr and 1 Ge, and corners with 2 Na (Na–O–Na 173 to 175°), 1 Pr and 4 Ge. Through its 7 O and 1 F, Pr shares faces with 4 Na and 2 Pr, edges with 1 Na and 2 Ge, and corners with 1 Na, 3 Pr and 3 Ge. Through its 4 O, Ge shares edges with 2 Na and 2 Pr, and corners with 4 Na and 3 Pr.", "The formation energy is relative to bcc Na, double hcp Pr, diamond Ge, O₂ molecules and F₂ molecules.", "No moments survive from a start with parallel spins.", "The band gap is direct, at Γ."]}, "run_times": {"relaxation_and_ground_state": ["The learned potential PET-OMat, first guess at the structure, which DFT may not use (30 atoms): 8 s on 4 vCPUs (AMD EPYC).", "Our DFT code, r²SCAN single point (30 atoms, 24 k-points, spin-polarised): 32 s on 4 vCPUs (AMD EPYC).", "Our DFT code, r²SCAN single point (30 atoms, 81 k-points): 16 s on 16 vCPUs (AMD EPYC).", "Our DFT code, r²SCAN relaxation (30 atoms, 24 k-points, 5 steps): 20 s on 16 vCPUs (AMD EPYC).", "Our DFT code, r²SCAN single point with band energies (30 atoms, 24 k-points, bands at 37 k-points): 19 s on 16 vCPUs (AMD EPYC).", "Our DFT code, r²SCAN single point with band energies (30 atoms, 24 k-points, bands at 3 k-points): 27 s on 4 vCPUs (AMD EPYC).", "Together these used 19 vCPU-minutes."]}}